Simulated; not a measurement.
{"formula": "Hf2Ti3Fe2", "space_group": "C2/m", "property": "relaxed structure and formation energy", "method": {"name": "r²SCAN", "program": "dft", "known_error": "On magnetic metals in our tests, it missed measured formation enthalpies by 0.08 eV per atom and volumes by 2% on average. Its competing phases and elements may have used any of our builds. Put on one zero, their energies agreed within 0.13 meV per atom in nine of ten, but about one magnetic run in fifty ended in another state."}, "notes": ["A learned potential took the relaxation's first steps, and DFT finished it. No distortion of lower symmetry was looked for, except any that an order of spins or orbitals brings, so the crystal may be unstable against one.", "The values with spin–orbit coupling rest on a further run, with no atom moved and the spins started along c. All the others leave it out.", "The hull is built from a list of measured and predicted phases of these elements, in the same method. Most of those were relaxed by a learned potential and then loosely by DFT, which in a few left the potential's cell as it was.", "In our tests the cohesive energies of 22 transition metals missed by 0.4 eV per atom on average, and a compound carries its elements' errors in proportion.", "The states at the Fermi level are averaged over about 0.1 eV.", "A label such as Ti1 counts that element's sites, in the structure's order.", "The formation energy is relative to hcp Hf, ω-Ti (lower in r²SCAN than its usual form) and ferromagnetic bcc Fe.", "Our list of phases has no other structure of this formula, so none was compared.", "r²SCAN puts the magnetic metals Cr, Fe and Co too low in energy beside many of their compounds, so one that has been made can seem unstable, most of all where that element is among its competing phases. In our tests, the formation energies of CoSb, Co₂P, Zr₂Co, HfCo₂, FeGe, FeSi and Cr₃Si lay about 0.1 to 0.2 eV per atom above measured ones, but those of Pt's alloys with Cr or Fe (CrPt₃, FePt, FePt₃ and Fe₃Pt) lay about as far below.", "r²SCAN can give a metal moments that are too large, or that the real one lacks, and can choose the wrong order."], "structure": {"cell": {"a": 10.562, "b": 3.141, "c": 7.737, "beta": 114.92}, "sites": [["Hf", "4i", 0.3504, 0, 0.1937], ["Ti", "2a", 0, 0, 0], ["Ti", "4i", 0.1207, 0, 0.4388], ["Fe", "4i", 0.3336, 0, 0.7668]], "relaxed_in": "r²SCAN", "before_relaxation": {"source": "a calculated one from the Alexandria database", "space_group": "C2/m", "cell": {"a": 10.528, "b": 3.141, "c": 7.711, "beta": 114.17}, "sites": [["Hf", "4i", 0.3502, 0, 0.1948], ["Ti", "2a", 0, 0, 0], ["Ti", "4i", 0.121, 0, 0.437], ["Fe", "4i", 0.3353, 0, 0.7698]]}}, "values": {"formation_energy_eV_per_atom": -0.036, "energy_above_hull_meV_per_atom": 99, "cohesive_energy_eV_per_atom": 5.19, "band_gap_eV": 0.0, "states_at_fermi_level_per_eV_per_atom": 0.99, "unenhanced_sommerfeld_coefficient_mJ_per_K2_per_mol_of_atoms": 2.33, "density_g_per_cm3": 8.74, "volume_Å3_per_atom": 16.63, "magnetic_order": "antiferromagnetic", "kind_of_order_is_decided_in_this_method": true, "net_moment_μB_per_formula_unit": 0.0, "formation_energy_with_spin_orbit_eV_per_atom": -0.04, "band_gap_with_spin_orbit_eV": 0.0, "states_at_fermi_level_with_spin_orbit_per_eV_per_atom": 1.01, "dimensions_of_bonding": 3, "is_polar": false, "nearest_neighbours_Å": {"Ti–Fe": 2.42, "Hf–Fe": 2.61}, "neighbours": {"Hf": "4 Fe (2 at 2.61, 1 at 3.22 and 1 at 3.23 Å, the nearest two 74° apart), 7 Ti at 3.03 to 3.36 Å and 4 Hf (2 at 3.14 and 2 at 3.25 Å)", "Ti1": "4 Fe at 2.48 Å, 6 Hf (4 at 3.03 and 2 at 3.36 Å) and 4 Ti (2 at 3.08 and 2 at 3.14 Å)", "Ti2": "3 Fe (2 at 2.42 and 1 at 2.59 Å), 6 Ti at 2.94 to 3.14 Å and 4 Hf (2 at 3.11 and 2 at 3.15 Å)", "Fe": "5 Ti (2 at 2.42, 2 at 2.48 and 1 at 2.59 Å), 4 Hf (2 at 2.61, 1 at 3.22 and 1 at 3.23 Å) and 2 Fe at 3.14 Å"}, "lowest_mixture_of_other_formulas": [{"formula": "TiFe", "space_group": "Pm-3m", "share_of_atoms": 0.571, "formation_energy_eV_per_atom": -0.228, "structure_is_from": "the Materials Project"}, {"formula": "HfTi2", "space_group": "P6/mmm", "share_of_atoms": 0.214, "formation_energy_eV_per_atom": -0.017, "structure_is_from": "OQMD"}, {"formula": "Hf", "share_of_atoms": 0.214}], "energy_above_that_mixture_meV_per_atom": 99}, "run_times": {"relaxation_and_ground_state": ["The learned potential PET-OMat, first guess at the structure, which DFT may not use (7 atoms): 12 s on 4 vCPUs (AMD EPYC).", "r²SCAN single point, 7 runs (7 atoms): from 17 s (288 k-points, light settings) to 61 s (288 k-points, spin-polarised, light settings) on 4 vCPUs (Intel Xeon), summing to 4.5 min.", "r²SCAN single point, 19 runs (spin-polarised): from 14 s (14 atoms, 144 k-points, light settings) to 64 s (14 atoms, 480 k-points) on 16 vCPUs (AMD EPYC), summing to 7.9 min.", "r²SCAN relaxation, 5 runs: from 30 s (7 atoms, 288 k-points, spin-polarised, 8 steps) to 55 s (14 atoms, 192 k-points, spin-polarised, 7 steps) on 16 vCPUs, summing to 3.5 min.", "r²SCAN single point, 3 runs (7 atoms, 288 k-points, spin-polarised, light settings): 1.8 to 1.9 min each on 4 vCPUs (Intel Xeon), summing to 5.6 min.", "r²SCAN relaxation, 2 runs (14 atoms, 210 k-points, spin-polarised, 11 steps): 9.4 to 26 min each on 16 vCPUs (AMD EPYC).", "r²SCAN single point with band energies (14 atoms, 480 k-points, bands at 277 k-points, spin-polarised): 76 s on 16 vCPUs (AMD EPYC).", "r²SCAN single point with density of states (14 atoms, 96 k-points, 768-point k-mesh for the density of states, spin-polarised): 48 s on 16 vCPUs (Intel Xeon).", "r²SCAN+SOC single point with density of states (14 atoms, 96 k-points, 768-point k-mesh for the density of states): 3.1 min on 16 vCPUs (AMD EPYC).", "Together these used 15 vCPU-hours."]}}